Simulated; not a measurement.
{"material": "Fe(110) on Li₂SiO₃(100) (lithium metasilicate structure)", "family": "metal films on oxides and halides", "design": {"metal": "Fe(110)", "substrate": "Li2SiO3(100)"}, "interface": "Fe(110) on Li₂SiO₃(100) (lithium metasilicate structure)", "metal_structure": "bcc", "model": "A clean film on a clean face, at 0 K. It is strained to a common cell with at least six of its atoms to a layer, and never to a smaller one or a multiple of that, even where the two lattices match, so it usually meets the face at many different sites. The work of adhesion is the work to part them, or twice the metal's surface energy if that is less. The contact angle follows from it by the Young–Dupré equation.", "method": "r²SCAN+rVV10 with PAW at 450 eV, in the DFT code. The learned potential PET-MAD searched for the face's reconstruction and the film's placing, and DFT relaxed the lowest that it found, with the ceramic's lower half held and the film's outer layers rigid. There is no dipole correction. Each material's crystal and surface energy, and an insulator's band edges, were calculated once beforehand, and aren't among this design's timed runs.", "check_against_measurements": {"summary": "The work of adhesion was compared with published wetting, mostly read at second hand (Harding 1970, Ogino 1973, Li 1992, Gladkikh 2015, and others). Nearly all is of liquid drops, whose works were divided by 0.78, the median ratio of the liquids' measured tensions to the calculated surface energies. On 46 pairs, changes were 0.73 J/m² off, against 0.84 for predicting none, but changes of substrate alone were no better than predicting none, and Fe, Co and Ni on silica came out about 1 J/m² too low. So the least change is supported only for a change of metal. A single contact angle, fitted to all pairs, does better, at 0.60. Pairs that reacted in the laboratory were left out, though some are allowed here, such as Ti on MgO. The angle was not scored, and the height and the barrier are unchecked. Three pairs that were found later, on Y₂O₃ and BaTiO₃, were missed by 0.4 to 0.6 J/m², and leave those figures nearly as they are. Only 16 of the listed crystals were compared, so the rest are unchecked, as are films of Sb, Bi and compounds.", "properties": {"work of adhesion": {"bar": "missed, with an error in a change of 0.73 J/m² where at most 0.45 was allowed, and 73% of signs right where 80% were needed", "least_change_taken_as_resolved": "0.8 J/m²"}}, "failed": {"a work of adhesion's change between two substrates": "an error in a change of 0.68 J/m², against a bar of 0.45 and 0.60 for predicting no change"}}, "warnings": ["PET-MAD has no spin and distorts iron films, so this placing is little better than random. A defect left in the film can lower the work by about 0.25 J/m².", "The pair was screened for reactions by a potential with no spin, which can miss this metal's."], "work_of_adhesion_J_per_m2": 0.71, "work_to_part_J_per_m2": 0.71, "work_to_part_before_sides_relax_J_per_m2": 0.89, "work_to_part_by_PET_MAD_J_per_m2": 0.72, "given_back_as_sides_relax_J_per_m2": {"film": 0.14, "ceramic": 0.04}, "contact_angle_degrees": 139, "metal_surface_energy_J_per_m2": 2.84, "ceramic_surface_energy_mean_of_both_faces_J_per_m2": 0.81, "first_layer_above_highest_ceramic_atom_angstrom": 2.29, "first_layer_to_nearest_ceramic_atom": {"Fe–Li": {"least_angstrom": 2.61, "mean_angstrom": 2.74, "film_atoms": 13, "film_atoms_near_the_least": 12, "near_means_within_angstrom": 0.35}, "Fe–O": {"least_angstrom": 2.13, "mean_angstrom": 2.88, "film_atoms": 13, "film_atoms_near_the_least": 4, "near_means_within_angstrom": 0.35}, "Fe–Si": {"least_angstrom": 3.56, "mean_angstrom": 4.03, "film_atoms": 13, "film_atoms_near_the_least": 4, "near_means_within_angstrom": 0.35}}, "in_the_top_angstrom_of_a_cell_of_the_bare_face": "2 Li and 2 O", "area_angstrom2": 74.5, "film_principal_strains": [0.0175, -0.0226], "angle_as_laid_between_film_shortest_in_plane_bond_and_face_shortest_repeat_degrees": 29.9, "k_mesh": [6, 2, 1], "electron_barrier_with_HSE06_edges_eV": 2.81, "ceramic_HSE06_gap_on_its_mesh_eV": 7.23, "barrier_range_over_the_middle_atoms_eV": 0.37, "barrier_definition": "The bulk's HSE06 conduction edge, lined up on the electrostatic potential at the slab's middle atoms, less the slab's r²SCAN+rVV10 Fermi level. The range is the span of those atoms' line-ups. That span is between single sites of a thin, relaxed slab, and isn't the mean's error. In 173 test designs the innermost atoms alone moved the mean by at most about 0.25 eV.", "bulk_HSE06_and_r2SCAN_edges_seconds_on_16_CPUs": 12, "crystals": ["Li₂SiO₃ is indexed in Cmc21, with a = 9.319 Å, b = 5.339 Å, c = 4.650 Å, as DFT relaxed it. It started from the Crystallography Open Database's entry 1572506, which PET-MAD relaxed first."], "structure_relaxed_by_PET_MAD": {"cell_angstrom": [[0.0, 4.65, 0.0], [-16.018, 0.0, 0.0], [0.0, 0.0, 26.428]], "elements": ["Li", "Li", "Li", "Li", "Li", "Li", "O", "O", "O", "O", "O", "O", "Si", "Si", "Si", "Si", "Si", "Si", "O", "O", "O", "O", "O", "O", "O", "O", "O", "O", "O", "O", "Li", "Li", "Li", "Li", "Li", "Li", "Li", "Li", "Li", "Li", "Li", "Li", "O", "O", "O", "O", "O", "O", "Si", "Si", "Si", "Si", "Si", "Si", "O", "O", "O", "O", "O", "O", "O", "O", "O", "O", "O", "O", "Li", "Li", "Li", "Li", "Li", "Li", "Fe", "Fe", "Fe", "Fe", "Fe", "Fe", "Fe", "Fe", "Fe", "Fe", "Fe", "Fe", "Fe", "Fe", "Fe", "Fe", "Fe", "Fe", "Fe", "Fe", "Fe", "Fe", "Fe", "Fe", "Fe", "Fe", "Fe", "Fe", "Fe", "Fe", "Fe", "Fe", "Fe", "Fe", "Fe", "Fe", "Fe", "Fe", "Fe", "Fe", "Fe", "Fe", "Fe", "Fe", "Fe", "Fe", "Fe", "Fe", "Fe", "Fe", "Fe", "Fe"], "positions_angstrom": [[-4.538, 2.305, 5.5], [-9.878, 2.305, 5.5], [-15.217, 2.305, 5.5], [-0.801, 4.63, 5.5], [-6.14, 4.63, 5.5], [-11.48, 4.63, 5.5], [-4.352, 0.438, 5.651], [-9.691, 0.438, 5.651], [-15.03, 0.438, 5.651], [-0.987, 2.763, 5.651], [-6.327, 2.763, 5.651], [-11.666, 2.763, 5.651], [-1.743, 2.358, 6.988], [-7.082, 2.358, 6.988], [-12.422, 2.358, 6.988], [-3.597, 0.033, 6.988], [-8.936, 0.033, 6.988], [-14.276, 0.033, 6.988], [-2.046, 0.701, 6.983], [-7.385, 0.701, 6.983], [-12.724, 0.701, 6.983], [-3.294, 3.026, 6.983], [-8.633, 3.026, 6.983], [-13.973, 3.026, 6.983], [-1.012, 2.736, 8.359], [-6.351, 2.736, 8.359], [-11.69, 2.736, 8.359], [-4.328, 0.411, 8.359], [-9.667, 0.411, 8.359], [-15.007, 0.411, 8.359], [-0.838, 0.006, 8.622], [-6.178, 0.006, 8.622], [-11.517, 0.006, 8.622], [-4.501, 2.331, 8.622], [-9.841, 2.331, 8.622], [-15.18, 2.331, 8.622], [-1.841, 2.302, 9.998], [-7.185, 2.306, 10.028], [-12.511, 2.355, 10.01], [-3.504, -0.039, 9.999], [-8.845, 0.01, 10.017], [-14.165, 0.008, 10.002], [-1.669, 0.397, 10.316], [-6.995, 0.37, 10.366], [-12.323, 0.455, 10.334], [-3.676, 2.702, 10.337], [-9.056, 2.754, 10.369], [-14.347, 2.741, 10.328], [-4.384, 2.262, 11.692], [-9.8, 2.438, 11.74], [-15.1, 2.338, 11.668], [-0.917, -0.015, 11.65], [-6.22, -0.06, 11.689], [-11.653, 0.106, 11.734], [-4.681, 0.612, 11.668], [-10.116, 0.792, 11.807], [-15.404, 0.687, 11.665], [-0.628, 2.989, 11.644], [-5.929, 2.939, 11.709], [-11.336, 3.111, 11.761], [-3.575, 2.625, 13.022], [-9.0, 2.901, 13.05], [-14.374, 2.796, 13.015], [-1.681, 0.351, 12.999], [-6.951, 0.32, 13.064], [-12.52, 0.535, 13.009], [-3.456, 4.522, 13.08], [-8.81, 4.79, 13.17], [-14.278, 4.644, 13.127], [-1.754, 2.244, 13.165], [-7.178, 2.319, 13.261], [-12.568, 2.407, 13.194], [-3.316, 6.978, 15.195], [-1.765, 4.852, 15.079], [-0.784, 7.277, 15.488], [-5.794, 6.64, 15.5], [-4.296, 4.726, 15.337], [-8.234, 5.951, 15.518], [-6.584, 4.353, 15.076], [-10.549, 5.712, 15.323], [-9.313, 7.987, 15.123], [-12.91, 5.316, 15.156], [-11.675, 7.921, 15.417], [-15.4, 5.319, 15.325], [-14.288, 7.533, 15.172], [-2.893, 8.481, 16.992], [-1.918, 6.16, 17.029], [-0.492, 4.276, 17.054], [-5.372, 8.234, 17.055], [-4.273, 5.959, 17.124], [-7.731, 7.761, 16.928], [-6.784, 5.433, 17.144], [-10.297, 7.231, 17.104], [-9.293, 4.885, 17.065], [-12.93, 6.853, 17.016], [-11.661, 4.814, 17.093], [-15.302, 6.66, 17.112], [-14.083, 4.439, 17.017], [-3.016, 6.84, 18.91], [-1.784, 4.694, 18.91], [-0.551, 7.198, 18.91], [-5.48, 6.482, 18.91], [-4.248, 4.336, 18.91], [-7.944, 6.125, 18.91], [-6.712, 3.978, 18.91], [-10.409, 5.767, 18.91], [-9.176, 8.271, 18.91], [-12.873, 5.409, 18.91], [-11.641, 7.913, 18.91], [-15.337, 5.051, 18.91], [-14.105, 7.556, 18.91], [-2.4, 8.092, 20.928], [-1.167, 5.946, 20.928], [0.065, 3.799, 20.928], [-4.864, 7.734, 20.928], [-3.632, 5.588, 20.928], [-7.328, 7.377, 20.928], [-6.096, 5.23, 20.928], [-9.793, 7.019, 20.928], [-8.56, 4.872, 20.928], [-12.257, 6.661, 20.928], [-11.025, 4.515, 20.928], [-14.721, 6.303, 20.928], [-13.489, 4.157, 20.928]]}, "structure_relaxed_by_DFT": {"cell_angstrom": [[0.0, 4.65, 0.0], [-16.018, 0.0, 0.0], [0.0, 0.0, 26.428]], "elements": ["Li", "Li", "Li", "Li", "Li", "Li", "O", "O", "O", "O", "O", "O", "Si", "Si", "Si", "Si", "Si", "Si", "O", "O", "O", "O", "O", "O", "O", "O", "O", "O", "O", "O", "Li", "Li", "Li", "Li", "Li", "Li", "Li", "Li", "Li", "Li", "Li", "Li", "O", "O", "O", "O", "O", "O", "Si", "Si", "Si", "Si", "Si", "Si", "O", "O", "O", "O", "O", "O", "O", "O", "O", "O", "O", "O", "Li", "Li", "Li", "Li", "Li", "Li", "Fe", "Fe", "Fe", "Fe", "Fe", "Fe", "Fe", "Fe", "Fe", "Fe", "Fe", "Fe", "Fe", "Fe", "Fe", "Fe", "Fe", "Fe", "Fe", "Fe", "Fe", "Fe", "Fe", "Fe", "Fe", "Fe", "Fe", "Fe", "Fe", "Fe", "Fe", "Fe", "Fe", "Fe", "Fe", "Fe", "Fe", "Fe", "Fe", "Fe", "Fe", "Fe", "Fe", "Fe", "Fe", "Fe", "Fe", "Fe", "Fe", "Fe", "Fe", "Fe"], "positions_angstrom": [[-4.538, 2.305, 5.5], [-9.878, 2.305, 5.5], [-15.217, 2.305, 5.5], [-0.801, 4.63, 5.5], [-6.14, 4.63, 5.5], [-11.48, 4.63, 5.5], [-4.352, 0.438, 5.651], [-9.691, 0.438, 5.651], [-15.03, 0.438, 5.651], [-0.987, 2.763, 5.651], [-6.327, 2.763, 5.651], [-11.666, 2.763, 5.651], [-1.743, 2.358, 6.988], [-7.082, 2.358, 6.988], [-12.422, 2.358, 6.988], [-3.597, 0.033, 6.988], [-8.936, 0.033, 6.988], [-14.276, 0.033, 6.988], [-2.046, 0.701, 6.983], [-7.385, 0.701, 6.983], [-12.724, 0.701, 6.983], [-3.294, 3.026, 6.983], [-8.633, 3.026, 6.983], [-13.973, 3.026, 6.983], [-1.012, 2.736, 8.359], [-6.351, 2.736, 8.359], [-11.69, 2.736, 8.359], [-4.328, 0.411, 8.359], [-9.667, 0.411, 8.359], [-15.007, 0.411, 8.359], [-0.838, 0.006, 8.622], [-6.178, 0.006, 8.622], [-11.517, 0.006, 8.622], [-4.501, 2.331, 8.622], [-9.841, 2.331, 8.622], [-15.18, 2.331, 8.622], [-1.833, 2.322, 10.024], [-7.183, 2.314, 10.025], [-12.508, 2.336, 10.027], [-3.504, -0.014, 10.024], [-8.85, 0.001, 10.024], [-14.175, 0.011, 10.026], [-1.646, 0.409, 10.326], [-6.992, 0.384, 10.318], [-12.326, 0.413, 10.278], [-3.679, 2.709, 10.31], [-9.039, 2.735, 10.297], [-14.37, 2.732, 10.341], [-4.403, 2.302, 11.671], [-9.761, 2.367, 11.672], [-15.099, 2.367, 11.709], [-0.941, 0.025, 11.701], [-6.26, -0.025, 11.674], [-11.618, 0.048, 11.661], [-4.715, 0.652, 11.67], [-10.073, 0.715, 11.682], [-15.426, 0.722, 11.747], [-0.624, 3.03, 11.707], [-5.944, 2.976, 11.678], [-11.305, 3.047, 11.687], [-3.604, 2.687, 12.998], [-8.957, 2.764, 12.985], [-14.325, 2.817, 13.037], [-1.768, 0.394, 13.018], [-7.023, 0.352, 13.022], [-12.434, 0.488, 12.953], [-3.586, 4.606, 13.15], [-8.863, 4.678, 13.143], [-14.209, 4.72, 13.174], [-1.782, 2.317, 13.156], [-7.156, 2.293, 13.158], [-12.472, 2.356, 13.172], [-3.346, 7.014, 15.247], [-1.92, 4.892, 15.189], [-0.838, 7.338, 15.647], [-5.761, 6.679, 15.598], [-4.451, 4.528, 15.661], [-8.205, 6.253, 15.52], [-6.893, 4.203, 15.304], [-10.65, 5.86, 15.489], [-9.431, 8.371, 15.528], [-13.073, 5.516, 15.471], [-11.887, 8.021, 15.626], [-15.516, 5.158, 15.614], [-14.423, 7.568, 15.162], [-2.616, 8.233, 17.43], [-1.4, 6.038, 17.515], [-0.152, 3.922, 17.548], [-5.08, 7.881, 17.552], [-3.827, 5.771, 17.525], [-7.541, 7.528, 17.49], [-6.323, 5.353, 17.516], [-10.014, 7.136, 17.524], [-8.779, 5.0, 17.512], [-12.487, 6.753, 17.528], [-11.238, 4.635, 17.541], [-14.927, 6.451, 17.511], [-13.72, 4.252, 17.469], [-3.23, 6.965, 19.548], [-1.998, 4.818, 19.548], [-0.766, 7.322, 19.548], [-5.694, 6.607, 19.548], [-4.462, 4.461, 19.548], [-8.159, 6.249, 19.548], [-6.926, 4.103, 19.548], [-10.623, 5.892, 19.548], [-9.391, 8.396, 19.548], [-13.087, 5.534, 19.548], [-11.855, 8.038, 19.548], [-15.552, 5.176, 19.548], [-14.319, 7.68, 19.548], [-2.614, 8.217, 21.567], [-1.382, 6.07, 21.567], [-0.149, 3.924, 21.567], [-5.078, 7.859, 21.567], [-3.846, 5.713, 21.567], [-7.542, 7.501, 21.567], [-6.31, 5.355, 21.567], [-10.007, 7.144, 21.567], [-8.775, 4.997, 21.567], [-12.471, 6.786, 21.567], [-11.239, 4.64, 21.567], [-14.936, 6.428, 21.567], [-13.703, 4.282, 21.567]]}, "run_times": ["search of a film's placings with PET-MAD (124 atoms): 223 s on 16 vCPUs (AMD EPYC).", "r²SCAN+rVV10 relaxation of a slab (124 atoms): 2,161 s on 60 vCPUs (Intel Xeon).", "r²SCAN+rVV10 relaxation of a slab, 4 runs (52 to 72 atoms): 60 to 683 s each on 16 vCPUs (AMD EPYC, Intel Xeon).", "r²SCAN+rVV10 levels of a slab (124 atoms): 161 s on 60 vCPUs (Intel Xeon)."]}